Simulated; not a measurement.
{"step": "NiCp2* → Ni(cyclo[CCHCHCHCH])(Cp)* + H*", "abbreviations": {"Cp": "cyclopentadienyl, C5H5"}, "face": "NiSi₂(111)", "about": "Part of a network of reactions for the thermal atomic layer deposition of NiSi2 on itself. The slab was cut from the crystal at rev-vdW-DF2's lattice (a = 5.437 Å), and is 10.9 Å thick, with its lowest 50% of atoms held and Si outermost. In rev-vdW-DF2 it had the lowest surface energy of 18 endings of 9 low-index faces that aren't polar, each in its smallest cell, at chemical potentials midway between those of the film's equilibria with its two neighbouring solids. In rev-vdW-DF2's tests of this slab with Cl, CO and an adatom, a finer k-mesh than the energies' moved an energy of adsorption by up to 0.02 eV (2.5%), a wider cell (where the site was the same) by 0.009 eV (1.1%), and more held layers by 0.01 eV (1.2%), where the percentages are of those energies' mean size.", "method": "Plane-wave PAW DFT in our DFT code. rev-vdW-DF2 made the structures and vibrations, from starts that learned potentials proposed, and r²SCAN+rVV10, optB88-vdW and RPBE are single points on those structures. optB88-vdW is close kin to rev-vdW-DF2, so their agreement shows little, and RPBE has no dispersion, so it binds large fragments too weakly. A star marks what is adsorbed. Each fragment is alone in its cell on a clean face, where a film that grows is crowded and rough. Energies are electronic, with no zero-point energy unless they say so. The slab is Ni48Si96, with its lowest 72 atoms held, in a cell of 1.54 nm² by 30 Å, with a dipole correction. Its k-mesh is 2×2 shifted for structures and 2×2 shifted for energies, which are extrapolated from a Gaussian smearing of 0.2 eV. Each energy had a search for lower electronic states. rev-vdW-DF2's also tested for a magnet, and the other methods have spin only where it found one. Wavenumbers are with the slab held still, so by the reduced mass the stretch of a bond to one of its atoms is too low, by up to about half where that atom is much the lighter. Reactants and products are each at their lowest found, and apart, from runs that aren't among those timed here. For a metal complex that any cycle doses, a whole silane, H2, O2, O3 and N2O, that is only among the forms in which it lands from the gas. Free molecules and solids were relaxed in rev-vdW-DF2 too, in cells and meshes of their own, and each method has one cutoff for them and the slab. Atoms count as bonded within 1.22 times the sum of their covalent radii plus 0.1 Å, and hollows of different stacking aren't told apart.", "search": "The learned potential PET-MAD began 18 scans and 40 guesses with the bonds half made, and refined the lowest, which it also tried at 24 other places. Another learned potential climbed from 32 copies of the lowest tops. DFT tried 2 of the lowest paths, and a lower one may exist. Moves between sites and conformers are taken to be faster than the step. One calculator jumped between all these structures, which is the likely cause of any warning on its trajectory's energy.", "known_errors": ["Against 15 barriers of small molecules on Ru, Rh, Ir and NiAl, derived from measurements (three are those of functionals that match molecular beams, one of them RPBE), the mean absolute error was 0.41 eV (46% of the mean size) in rev-vdW-DF2, 0.50 (55%) in r²SCAN+rVV10, 0.35 (39%) in optB88-vdW and 0.16 (18%) in RPBE. On average rev-vdW-DF2 put the 7 from the gas 0.56 eV (77%) too low, the 5 splittings on the surface 0.29 eV (31%) too low and the 3 recombinations 0.28 eV (22%) too high. In rev-vdW-DF2, 29 differences between them of over 0.2 eV (0.87 on average) were 58% off, and 86% had the right sign. So rev-vdW-DF2 missed our pass mark (0.2 eV and 25%, with differences under 50% off and 85% right in sign). RPBE met it. Trends between faces are barely tested. No measured case had a halogen, a precursor or a large ligand, or was on Mo or a silicide.", "In all 26 whole reactions that were checked against tabulated enthalpies (of metal halides, carbonyls and RuO₄), all four methods put the way from the gaseous precursor to the film too far uphill, by a mean 1.6 to 1.9 eV a molecule (47% to 57% of the mean size). Their spread doesn't show this error, and how it's shared among the steps is unknown.", "A random 162 steps were searched again on PET-MAD alone, about three times as hard and from another seed. In rev-vdW-DF2 its top was over 0.1 eV lower (about 14% of a typical barrier) in 24, and that much higher in 11. Only 10 of the lower ones were converged saddles that lead to the products, and those were at most 0.5 eV lower.", "As a test of the program alone, VASP made r²SCAN+rVV10 single points on the same structures for 1099 steps of smaller fragments without spin. Its barriers differed from our DFT code's by a mean 0.004 eV (0.6% of their mean size), and by at most 0.03."], "outcome": "The top is a saddle that was converged on DFT's forces, with a negative curvature along its mode. DFT relaxations from its two sides gave the structures before and after it. Those could stop at 0.05 eV/Å, so either may be a shelf and no true minimum.", "top_above_the_reactants_eV": {"rev-vdW-DF2": 1.1, "r²SCAN+rVV10": 0.95, "optB88-vdW": 1.1, "RPBE": 1.2, "range": "0.25 eV, 23% of their mean size (0.15 eV without RPBE)"}, "top_above_the_free_molecule_eV": {"rev-vdW-DF2": -0.13, "r²SCAN+rVV10": -0.08, "optB88-vdW": -0.15, "RPBE": 1.08, "range": "1.23 eV, 342% of their mean size (0.07 eV without RPBE)", "signs": "differ, but only by RPBE's"}, "reaction_energy_eV": {"rev-vdW-DF2": -1.0, "r²SCAN+rVV10": -1.1, "optB88-vdW": -1.11, "RPBE": -0.49, "range": "0.62 eV, 67% of their mean size (0.11 eV without RPBE)", "signs": "agree"}, "rates": {"about": "By transition-state theory, at kT/h over the highest in free energy of the top and the two sides, with no tunnelling, diffusion or count of equivalent paths. Where two fragments meet, a constant is per site, and is to be multiplied by both coverages. The adsorbate's atoms vibrate harmonically on a rigid slab, with imaginary modes and those under 50 cm⁻¹ raised to that, which understates the entropy of what is loosely bound.", "°C": [200, 300, 400], "forward": {"rev-vdW-DF2_zero_point_change_to_the_top_eV": -0.21, "rev-vdW-DF2_prefactor_over_the_top_at_300_°C_per_s": "4.8e+13", "log10_rate_constant_per_s": {"rev-vdW-DF2": [4.1, 5.9, 7.2], "r²SCAN+rVV10": [5.7, 7.2, 8.3], "optB88-vdW": [4.0, 5.8, 7.1], "RPBE": [3.0, 5.0, 6.4], "range": [2.7, 2.2, 1.9], "range_without_RPBE": [1.7, 1.4, 1.2]}}, "backward": {"rev-vdW-DF2_zero_point_change_to_the_top_eV": -0.05, "rev-vdW-DF2_prefactor_over_the_top_at_300_°C_per_s": "3.3e+13", "log10_rate_constant_per_s": {"rev-vdW-DF2": [-8.3, -4.5, -1.8], "r²SCAN+rVV10": [-7.8, -4.0, -1.4], "optB88-vdW": [-9.6, -5.5, -2.6], "RPBE": [-4.0, -0.9, 1.3], "range": [5.6, 4.6, 3.9], "range_without_RPBE": [1.8, 1.5, 1.2]}}, "from_the_gas": {"about": "Of an ideal gas that is trapped at every collision, and then either leaves or takes this step, on 15 sites a nm².", "collisions_per_site_and_s_at_10_Pa": [5900.0, 5300.0, 4900.0], "log10_chance_per_collision": {"rev-vdW-DF2": [-2.3, -2.6, -2.8], "r²SCAN+rVV10": [-2.8, -3.0, -3.2], "optB88-vdW": [-2.0, -2.4, -2.6], "RPBE": [-15.1, -13.2, -11.8], "range": [13.1, 10.8, 9.2], "range_without_RPBE": [0.8, 0.6, 0.6]}}}, "in_rev-vdW-DF2": {"apart": {"NiCp2*": "C to 1 Si (×2)", "Ni(cyclo[CCHCHCHCH])(Cp)*": "Ni to 1 Ni and 2 Si; C to 1 Si (×2)", "H*": "H to 1 Si"}, "along_the_path": {"before": {"eV_against_the_top_on_the_structures_mesh": -0.62, "parting_C2–H3_Å": 1.12, "bonded": "C to 1 Si"}, "top": {"eV_against_the_top_on_the_structures_mesh": 0.0, "parting_C2–H3_Å": 1.56, "bonded": "C to 1 Si; H to 1 Ni"}, "after": {"eV_against_the_top_on_the_structures_mesh": -1.03, "parting_C2–H3_Å": 3.45, "bonded": "C to 1 Si; H to 1 Si"}}, "at_the_top": {"bonds_to_the_slab_Å": {"C2–Si(s)": [1.88], "H3–Ni(s)": [1.65]}, "own_bonds_Å": {"Ni1–C2": 2.35, "Ni1–C4": 2.16, "C2–C4": 1.46, "Ni1–C6": 2.06, "C4–C6": 1.42, "Ni1–C8": 2.06, "C6–C8": 1.44, "Ni1–C10": 2.16, "C2–C10": 1.46, "C8–C10": 1.42, "Ni1–C12": 2.13, "Ni1–C14": 2.16, "C12–C14": 1.43, "Ni1–C16": 2.16, "C14–C16": 1.43, "Ni1–C18": 2.13, "C16–C18": 1.43, "Ni1–C20": 2.11, "C12–C20": 1.43, "C18–C20": 1.43}, "bader_charge_e": -0.47, "bader_charges_e": {"Ni1": 0.67, "C2": -0.7, "C4": -0.1, "C6": -0.1, "C8": -0.1, "C10": -0.1, "C12": -0.1, "C14": -0.1, "C16": -0.1, "C18": -0.1, "C20": -0.11}, "work_function_eV": {"clean": 4.74, "with_it": 3.78}, "d_band_centre_of_the_bonded_atoms_when_clean_eV": -2.66, "moment_of_the_cell_μB": 0.98, "largest_move_of_a_slab_atom_Å": 0.06, "wavenumbers_cm-1": "727i 31 45 54 61 61 122 130 187 215 235 249 267 270 334 408 497 509 557 564 625 768 770 785 789 793 799 802 817 829 854 868 879 881 993 995 996 1023 1026 1030 1031 1092 1111 1127 1136 1243 1253 1309 1313 1327 1383 1390 1406 1409 3102 3105 3113 3129 3130 3136 3142 3143 3154", "structure_Å": "Ni1 0.00 0.00 3.80; C2 0.74 0.99 1.80; H3 1.44 2.03 0.88; C4 -0.13 1.81 2.63; H5 -1.06 2.26 2.30; C6 0.48 2.00 3.90; H7 0.10 2.64 4.70; C8 1.67 1.20 3.94; H9 2.36 1.12 4.78; C10 1.79 0.52 2.70; H11 2.57 -0.18 2.42; C12 0.00 -2.07 4.31; H13 0.87 -2.72 4.18; C14 -0.30 -1.31 5.48; H15 0.28 -1.28 6.40; C16 -1.50 -0.58 5.23; H17 -1.99 0.11 5.92; C18 -1.93 -0.88 3.90; H19 -2.81 -0.47 3.40; C20 -1.00 -1.80 3.34; H21 -1.05 -2.23 2.34; Si(s) 0.44 0.45 0.02; Ni(s) 1.59 2.43 -0.71"}}, "notes": ["NiCp2* is taken as it lands from the gas, with no full bond from its Ni to the slab. A form with one may be much lower, and may be the one in which it lands on another face.", "Whatever has over nine atoms other than H is in a wider cell than the rest. Each energy is taken against its own cell's clean slab."], "run_times": ["a search for a fragment's poses with the learned potential PET-MAD (165 atoms): 1,932 s on 16 vCPUs (AMD EPYC).", "a search for a step's saddles with the learned potential PET-MAD (165 atoms): 4,163 s on 16 vCPUs (AMD EPYC).", "rev-vdW-DF2 search for a saddle and its ends in our DFT code, with the learned potential PET-MAD choosing the steps (165 atoms): 6,406 s on 16 vCPUs (Intel Xeon).", "rev-vdW-DF2 relaxation of a slab in our DFT code (144 atoms): 56 s on 16 vCPUs (AMD EPYC).", "rev-vdW-DF2 single point on a slab in our DFT code, with a search for lower electronic states, 3 runs (144 to 165 atoms): 43 to 505 s each on 16 vCPUs (AMD EPYC, Intel Xeon).", "r²SCAN+rVV10 single point on a slab in our DFT code, with a search for lower electronic states, 2 runs (144 to 165 atoms): 229 to 868 s each on 16 vCPUs (AMD EPYC, Intel Xeon).", "optB88-vdW single point on a slab in our DFT code, with a search for lower electronic states, 2 runs (144 to 165 atoms): 49 to 303 s each on 16 vCPUs (AMD EPYC).", "RPBE single point on a slab in our DFT code, with a search for lower electronic states, 2 runs (144 to 165 atoms): 35 to 350 s each on 16 vCPUs (AMD EPYC).", "searches for saddles and their ends with a learned potential, and not DFT (165 atoms): 25 s on one shared H100.", "rev-vdW-DF2 force constants of an adsorbate by finite differences in our DFT code, 4 runs (165 atoms): 1,513 to 8,880 s each on 16 vCPUs (AMD EPYC, Intel Xeon)."]}